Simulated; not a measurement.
{"formula": "C4H18Ca2Cl4O8", "space_group": "P2_1/c", "property": "band gap", "method": {"name": "HSE06, without phonons or spin–orbit coupling, but for the values that name the coupling", "program": "dft"}, "notes": ["Coordinates of k are in the reciprocal axes of the conventional cell."], "structure": {"cell": {"a": 6.101, "b": 5.909, "c": 20.962, "beta": 93.91}, "sites": [["Ca", "4e", 0.0571, 0.168, 0.35], ["H", "4e", 0.0813, 0.2237, 0.0298], ["H", "4e", 0.1938, 0.6176, 0.4139], ["H", "4e", 0.1953, 0.2641, 0.6915], ["H", "4e", 0.2847, 0.5562, 0.2928], ["H", "4e", 0.3329, 0.5997, 0.0678], ["H", "4e", 0.3528, 0.0076, 0.0914], ["H", "4e", 0.3486, 0.1324, 0.6481], ["H", "4e", 0.3685, 0.5907, 0.5117], ["H", "4e", 0.4693, 0.1209, 0.7945], ["C", "4e", 0.0519, 0.0411, 0.0323], ["C", "4e", 0.2637, 0.58, 0.5517], ["O", "4e", 0.0925, 0.4911, 0.4185], ["O", "4e", 0.2031, 0.1311, 0.6645], ["O", "4e", 0.2047, 0.6969, 0.071], ["O", "4e", 0.331, 0.0859, 0.8129], ["Cl", "4e", 0.2034, 0.6014, 0.7436], ["Cl", "4e", 0.3709, 0.5782, 0.9162]], "relaxed_in": "r²SCAN+rVV10", "starting_structure": "a measured one from the Crystallography Open Database"}, "values": {"band_gap_eV": 6.79, "gap_type": "direct", "valence_top_at": "Γ", "conduction_bottom_at": "Γ", "least_direct_gap_eV": 6.79, "band_gap_with_spin_orbit_eV": 6.79}, "ground_state": {"method": "r²SCAN+rVV10", "program": "dft", "energy_above_hull_meV_per_atom": 89, "band_gap_eV": 5.66, "magnetic_order": "none"}, "notes_on_the_results": {"notes": ["The valence bands are as high at the zone-boundary point k = (0, 0, 0.5), to within 0.01 eV.", "Spin–orbit coupling doesn't change the gap in r²SCAN on this structure, and so is taken not to change HSE06's."], "on_the_method": {"known_error": "In our tests on 19 crystals other than halides to which it gave over 6 eV, HSE06 missed the measured gap, mostly an edge of absorption, by 0.65 eV on average, and was usually too narrow."}}, "run_times": {"this_property": ["HSE06 single point with band energies (72 atoms, 12 k-points, bands at 6 k-points): 43 s on 32 vCPUs (AMD EPYC).", "r²SCAN single point, 2 runs (72 atoms): 13 s (18 k-points) and 20 s (60 k-points) on 16 vCPUs (AMD EPYC).", "r²SCAN single point with band energies, 2 runs (72 atoms, 18 k-points): 16 s (bands at 13 k-points) and 29 s (bands at 45 k-points) on 16 vCPUs (AMD EPYC).", "r²SCAN+SOC single point with band energies (72 atoms, 18 k-points, with a search for the band edges over many further k-points): 37 s on 16 vCPUs (AMD EPYC).", "Together these used 54 vCPU-minutes.", "Of these, the runs added for a study of the band edges with spin–orbit coupling (methods run: r²SCAN, r²SCAN+SOC) used 31 vCPU-minutes.", "A calculation may also rest on runs that weren't added for it."]}}